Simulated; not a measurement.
{"property": "hyperfine couplings of a paramagnetic defect, as ESR and ENDOR would see them", "host": "silicon", "formula": "Si", "defect": "an interstitial Be", "symbol": "Be_i", "charge": 1, "spin_S": "1/2", "method": "Every coupling is calculated by DFT, and not measured, in the plane-wave PAW program VASP 6.6.1 (a patched build), with the tensors as in Szász, Hornos, Marsman and Gali (Phys. Rev. B 88, 075202). Each is under its method's name: the screened hybrid HSE06; DD-PBE0, an unscreened hybrid with a share of 1/ε∞ = 0.089 of exact exchange (with ε∞ from HSE06 in our DFT code); the meta-GGA r²SCAN; or the GGA PBEsol. With less exact exchange a trapped carrier tends to spread further. The cell has 216 sites, on r²SCAN's lattice from our DFT code, with the Γ point alone, a cutoff of 400 eV and the PAW files Be_sv and Si_GW. The starting structure and the spin came from an earlier search over sites, shapes and spins, in r²SCAN and HSE06 in our DFT code. HSE06 relaxed it at that spin, aiming at forces under 0.05 eV/Å. Each method was then made self-consistent at that one structure and spin, from HSE06's orbitals. To show the one k-point's error, which is probably smaller in the hybrids, PBEsol was also run on a 2×2×2 Monkhorst–Pack mesh. It leaves out the frozen core's polarisation at Si. The calculation is scalar-relativistic, with no spin–orbit coupling, and so has no g shift and no orbital term. It has no vibrations either. Nuclear spins, moments and abundances are from EasySpin's table, after Stone (IAEA INDC(NDS)-0658 and 0650).", "lab_check": "For nuclei other than transition-metal guests' own, the method passed its check against 73 measured couplings of 45 centres: HSE06's median error in a coupling's size was 7%, with 65 within 30%. DD-PBE0's was 7%, r²SCAN's 10% and PBEsol's 19%. HSE06's median error in 16 measured quadrupole couplings' sizes was 8%, and 58 of 71 centres had the point group of their source's model. Signs weren't checked, and many of the measured values were read from abstracts or from others' tables. Another 8 measured centres have no finished calculation.", "known_error": "In tests in HSE06 on a few centres, the largest coupling of the atom with the most spin changed by up to 7% in a cell twice as large (5 centres, in SiC, AlN, Si₃N₄ and HfO₂), by up to 3% with a higher cutoff and finer grids (9 centres), and by under 1% when relaxed further (10). In the first two of those tests, weaker couplings changed by up to 11% and 6%. All of those were at the Γ point. For five more centres in smaller cells of InGaZnO₄, In₂O₃ and ZnO, three of them at a mean-value point, the higher cutoff and finer grids changed none by over 4%. In narrower gaps the spin reaches further, and the errors are larger: for Se⁺ in Si, in PBEsol, 512 sites on a mesh changed the nearest Si's coupling by about 20%, and a weaker one by over a factor of two. Each PAW file was tested on a few small radicals or free ions, against all-electron X2C in PySCF in the same functional, with the coupling's operator by our own code. Each isotope below has VASP's error in a for the worst test with s-like spin, and for the worst with pure p or d spin, whose a comes from polarisation alone, where there was such a test. Those errors are percentages of the all-electron HSE06 value, and a positive one lies on the side away from zero. With p or d spin, much of r²SCAN's and PBEsol's difference from HSE06 in a is this error in the core's treatment, so b and the atoms' spins compare the functionals more fairly. The field gradients weren't tested in that way. Quadrupole couplings of B, Zn, Ga, Ge and In may be somewhat off. Searching 47 defects again, with three times the random moves, found a state that was over 0.1 eV lower at 5 of their 154 stable charges (3%), all in oxides.", "definitions": "Couplings are for H = S·A·I, with the state's whole spin S, and include the sign of the isotope's magnetic moment. The isotropic part a is the contact term. The axial part b is half of the dipolar principal value of largest size, so an axial tensor has a + 2b along its axis and a − b across it. At g = 2, 28.0 MHz splits a line by 1 mT. Vzz is the electric field gradient's principal value of largest size, and η is |Vxx − Vyy|/|Vzz|. In the methods other than HSE06, b and Vzz are from the principal values whose axes lie nearest to HSE06's. An atom's spin is the net spin, in electrons, of all the space that is nearer to it than to any other atom, so a vacancy's is shared among its neighbours. The parts by angular momentum are those within its PAW sphere, which misses much of a diffuse orbital and can take in some of a neighbour's. Places are in Å from the defect's middle. They and the axes are in the Cartesian frame of the primitive cell below. A small v is a vacancy.", "notes": ["The quadrupole coupling of Be may be somewhat too large, through its PAW file.", "In r²SCAN the a of Be is a little rough. "], "structure_in_HSE06": {"in_words": "One Be lies between the sites, with 6 Si at 2.29 to 2.30 Å.", "atoms_as_element_x_y_z_spin": ["Be 0.00 0.00 0.00 0.36", "Si 0.67 -0.68 -2.09 0.02", "Si 2.10 0.66 -0.65 0.02", "Si 0.67 2.09 0.68 0.02", "Si -2.09 -0.67 0.68 0.02", "Si -0.66 -2.11 -0.65 0.02", "Si -0.66 0.65 2.11 0.02"]}, "spin_on_all_atoms_by_element": {"HSE06": {"Be": 0.36, "Si": 0.64}, "DD-PBE0": {"Be": 0.32, "Si": 0.68}, "r²SCAN": {"Be": 0.36, "Si": 0.64}, "PBEsol": {"Be": 0.27, "Si": 0.73}, "PBEsol on the mesh": {"Be": 0.3, "Si": 0.7}}, "isotopes": {"⁹Be": {"I": "3/2", "γ/2π_MHz/T": -5.983, "Q_barn": 0.0529, "natural_abundance_percent": 100.0, "tests_on_radicals": {"with s-like spin": {"all_electron_a_in_HSE06_MHz": -180, "VASP's_error_percent": {"HSE06": 0, "r²SCAN": -8, "PBEsol": 1}}, "VASP's_error_in_b_in_HSE06_percent": -4}}, "²⁹Si": {"I": "1/2", "γ/2π_MHz/T": -8.465, "natural_abundance_percent": 4.6832, "tests_on_radicals": {"with s-like spin": {"all_electron_a_in_HSE06_MHz": -416, "VASP's_error_percent": {"HSE06": 1, "r²SCAN": -5, "PBEsol": 2}}, "with pure p spin": {"all_electron_a_in_HSE06_MHz": -145, "VASP's_error_percent": {"HSE06": 3, "r²SCAN": -15, "PBEsol": 8}}, "VASP's_error_in_b_in_HSE06_percent": -1}}}, "about_the_shells": "No symmetry was imposed on the runs. The approximate point group has those of the crystal's operations that keep the nearby atoms within 0.07 Å (0.2 Å in a flexible network, if its bonds match), and the main spins and their couplings within 15%, in HSE06 or on a mesh if one was run. Spins and tensors are averaged over it, since the supercell and its k-point often have less symmetry than the defect. Where they split like nuclei by more than that, the group found is too low. A shell is the nuclei of one element that lie about as far from the defect's middle and whose principal values match within about 5% of the largest, by symmetry or by chance. Its values are their mean, and its place, neighbours and axis are those of one of them. Only the defect's own atoms, those with the most spin and the most strongly coupled are given, and none that lies nearly as close to the defect's image in the next cell. The values are for one frozen structure, whose spin can be gathered on fewer atoms than ESR finds. A real centre that hops or tunnels between like distortions shows their average, and one on another of the host's sites may differ.", "approximate_point_group": "D3d", "shells": [{"nucleus": "⁹Be", "count": 1, "role": "the defect's own and the one with the most spin in HSE06", "place_Å": "0.00 0.00 0.00", "neighbours": "6 Si at 2.29 to 2.30 Å", "spin_on_each_atom": {"HSE06": 0.357, "DD-PBE0": 0.324, "r²SCAN": 0.359, "PBEsol": 0.269, "PBEsol on the mesh": 0.296}, "spin_in_its_sphere_in_HSE06": {"s": 0.012, "p": 0.122}, "isotropic_a_MHz": {"HSE06": -13.9, "DD-PBE0": -12.9, "r²SCAN": -20.4, "PBEsol": -8.64, "PBEsol on the mesh": -9.47}, "axial_b_MHz": {"HSE06": -3.92, "DD-PBE0": -3.62, "r²SCAN": -3.86, "PBEsol": -2.96, "PBEsol on the mesh": -3.29}, "principal_values_in_HSE06_MHz": [-21.8, -10.0, -10.0], "axis_of_b_in_HSE06": "0.58 -0.58 0.58", "quadrupole_coupling_eQVzz/h_MHz": {"HSE06": 0.24, "DD-PBE0": 0.33, "r²SCAN": 0.25, "PBEsol": 0.49, "PBEsol on the mesh": 0.34}}, {"nucleus": "²⁹Si", "count": 2, "place_Å": "2.05 -2.06 2.06", "from_the_nearest_atom_with_the_most_spin_Å": 3.56, "neighbours": "4 Si at 2.35 to 2.36 Å", "spin_on_each_atom": {"HSE06": 0.012, "DD-PBE0": 0.012, "r²SCAN": 0.011, "PBEsol": 0.013, "PBEsol on the mesh": 0.013}, "spin_in_its_sphere_in_HSE06": {"s": 0.005, "p": -0.001, "d": 0.001}, "isotropic_a_MHz": {"HSE06": -47.8, "DD-PBE0": -48.4, "r²SCAN": -49.8, "PBEsol": -50.1, "PBEsol on the mesh": -44.8}, "axial_b_MHz": {"HSE06": 0.15, "DD-PBE0": 0.11, "r²SCAN": 0.35, "PBEsol": 0.01, "PBEsol on the mesh": 0.01}, "principal_values_in_HSE06_MHz": [-48.0, -48.0, -47.5], "axis_of_b_in_HSE06": "0.58 -0.58 0.58"}, {"nucleus": "²⁹Si", "count": 6, "place_Å": "-0.70 0.69 -3.43", "from_the_nearest_atom_with_the_most_spin_Å": 3.56, "neighbours": "4 Si at 2.35 to 2.36 Å", "spin_on_each_atom": {"HSE06": 0.022, "DD-PBE0": 0.021, "r²SCAN": 0.021, "PBEsol": 0.021, "PBEsol on the mesh": 0.022}, "spin_in_its_sphere_in_HSE06": {"s": 0.003, "p": 0.004, "d": 0.002}, "isotropic_a_MHz": {"HSE06": -28.6, "DD-PBE0": -26.6, "r²SCAN": -28.5, "PBEsol": -23.7, "PBEsol on the mesh": -23.4}, "axial_b_MHz": {"HSE06": -1.73, "DD-PBE0": -1.62, "r²SCAN": -1.73, "PBEsol": -1.39, "PBEsol on the mesh": -1.51}, "principal_values_in_HSE06_MHz": [-32.1, -26.9, -26.8], "axis_of_b_in_HSE06": "0.65 -0.65 0.41"}, {"nucleus": "²⁹Si", "count": 6, "place_Å": "3.40 2.06 -2.06", "from_the_nearest_atom_with_the_most_spin_Å": 4.47, "neighbours": "4 Si at 2.35 to 2.37 Å", "spin_on_each_atom": {"HSE06": 0.005, "DD-PBE0": 0.006, "r²SCAN": 0.005, "PBEsol": 0.007, "PBEsol on the mesh": 0.007}, "spin_in_its_sphere_in_HSE06": {"s": 0.002}, "isotropic_a_MHz": {"HSE06": -19.9, "DD-PBE0": -20.7, "r²SCAN": -20.3, "PBEsol": -22.0, "PBEsol on the mesh": -19.2}, "axial_b_MHz": {"HSE06": 0.39, "DD-PBE0": 0.36, "r²SCAN": 0.45, "PBEsol": 0.3, "PBEsol on the mesh": 0.36}, "principal_values_in_HSE06_MHz": [-20.7, -19.9, -19.2]}, {"nucleus": "²⁹Si", "count": 6, "place_Å": "3.43 2.01 3.43", "from_the_nearest_atom_with_the_most_spin_Å": 5.25, "neighbours": "4 Si at 2.35 to 2.36 Å", "spin_on_each_atom": {"HSE06": 0.005, "DD-PBE0": 0.005, "r²SCAN": 0.005, "PBEsol": 0.006, "PBEsol on the mesh": 0.006}, "spin_in_its_sphere_in_HSE06": {"s": 0.001, "p": 0.001}, "isotropic_a_MHz": {"HSE06": -9.02, "DD-PBE0": -9.52, "r²SCAN": -9.46, "PBEsol": -10.8, "PBEsol on the mesh": -10.9}, "axial_b_MHz": {"HSE06": -0.31, "DD-PBE0": -0.33, "r²SCAN": -0.32, "PBEsol": -0.34, "PBEsol on the mesh": -0.33}, "principal_values_in_HSE06_MHz": [-9.64, -8.89, -8.53], "axis_of_b_in_HSE06": "0.65 -0.39 0.65"}, {"nucleus": "²⁹Si", "count": 6, "place_Å": "-0.66 0.65 2.11", "from_the_nearest_atom_with_the_most_spin_Å": 2.3, "neighbours": "1 Be at 2.30 Å and 4 Si at 2.35 to 2.43 Å", "spin_on_each_atom": {"HSE06": 0.024, "DD-PBE0": 0.023, "r²SCAN": 0.023, "PBEsol": 0.022, "PBEsol on the mesh": 0.024}, "spin_in_its_sphere_in_HSE06": {"s": -0.001, "d": 0.005}, "isotropic_a_MHz": {"HSE06": 7.93, "DD-PBE0": 6.21, "r²SCAN": 9.06, "PBEsol": 3.9, "PBEsol on the mesh": 3.26}, "axial_b_MHz": {"HSE06": -1.37, "DD-PBE0": -1.25, "r²SCAN": -1.21, "PBEsol": -1.12, "PBEsol on the mesh": -1.19}, "principal_values_in_HSE06_MHz": [9.5, 9.1, 5.2], "axis_of_b_in_HSE06": "-0.36 0.36 0.86"}, {"nucleus": "²⁹Si", "count": 2, "caution": "Some of these results are doubtful; see the notes after them.", "place_Å": "3.42 -3.42 3.42", "from_the_nearest_atom_with_the_most_spin_Å": 5.92, "neighbours": "4 Si at 2.35 to 2.36 Å", "spin_on_each_atom": {"HSE06": 0.007, "DD-PBE0": 0.008, "r²SCAN": 0.008, "PBEsol": 0.008, "PBEsol on the mesh": 0.008}, "spin_in_its_sphere_in_HSE06": {"s": 0.001, "p": 0.002}, "isotropic_a_MHz": {"HSE06": -5.75, "DD-PBE0": -5.46, "r²SCAN": -5.92, "PBEsol": -5.42, "PBEsol on the mesh": -10.1}, "axial_b_MHz": {"HSE06": -0.63, "DD-PBE0": -0.62, "r²SCAN": -0.75, "PBEsol": -0.57, "PBEsol on the mesh": -0.59}, "principal_values_in_HSE06_MHz": [-7.02, -5.12, -5.12], "axis_of_b_in_HSE06": "0.58 -0.58 0.58", "notes_on_the_results": {"caution": ["Between the one k-point and the mesh, PBEsol differs by over a third in this shell's largest hyperfine coupling, so every method is rough there."]}}, {"nucleus": "²⁹Si", "count": 12, "place_Å": "0.68 2.04 -4.77", "from_the_nearest_atom_with_the_most_spin_Å": 5.24, "neighbours": "4 Si at 2.35 to 2.36 Å", "spin_on_each_atom": {"HSE06": 0.008, "DD-PBE0": 0.008, "r²SCAN": 0.008, "PBEsol": 0.008, "PBEsol on the mesh": 0.008}, "spin_in_its_sphere_in_HSE06": {"p": 0.002}, "isotropic_a_MHz": {"HSE06": -4.53, "DD-PBE0": -4.12, "r²SCAN": -4.48, "PBEsol": -3.69, "PBEsol on the mesh": -4.87}, "axial_b_MHz": {"HSE06": -0.64, "DD-PBE0": -0.62, "r²SCAN": -0.67, "PBEsol": -0.55, "PBEsol on the mesh": -0.6}, "principal_values_in_HSE06_MHz": [-5.81, -4.02, -3.76], "axis_of_b_in_HSE06": "0.75 0.57 -0.34"}], "agreement_between_methods": {"about": "Each is against HSE06. The overlap is 1 − Σ|s − s′|/Σ(|s| + |s′|) over all atoms, and is 1 where their spins are the same. The counts and the mean are over the shells above that have a principal value of 5 MHz or more in HSE06, and the mean is of the changes' sizes, in the principal value whose axis lies nearest to that of HSE06's largest.", "DD-PBE0": {"overlap_of_the_atoms'_spins": 0.96, "shells_with_the_same_sign_of_a": "8 of 8", "same_strongest_shell": true, "mean_change_in_the_largest_principal_value_percent": 7}, "r²SCAN": {"overlap_of_the_atoms'_spins": 0.98, "shells_with_the_same_sign_of_a": "8 of 8", "same_strongest_shell": true, "mean_change_in_the_largest_principal_value_percent": 7}, "PBEsol": {"overlap_of_the_atoms'_spins": 0.9, "shells_with_the_same_sign_of_a": "8 of 8", "same_strongest_shell": true, "mean_change_in_the_largest_principal_value_percent": 20}}, "host_crystal": {"space_group": "Fd-3m", "primitive_cell_Å": ["0.0000 2.7221 -2.7221", "-2.7221 -2.7221 0.0000", "0.0000 2.7221 2.7221"], "supercell_matrix": [[-3, -6, -3], [-3, 0, 3], [-3, 0, -3]], "nearest_image_Å": 16.3}, "run_times": ["a rough start in PBEsol or PBEsol+U, an HSE06 relaxation, and the couplings in HSE06 and then in the three other methods, and in PBEsol on a mesh, in VASP (217 atoms): 9,893 s on 32 vCPUs (Intel Xeon)."]}